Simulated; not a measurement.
{"formula": "Sc2Ni5B4", "space_group": "C2", "property": "Bader charges", "method": {"name": "r²SCAN, with Bader's analysis of the density", "program": "our DFT code", "known_error": "In our tests on over 100 crystals, our DFT code's and VASP's mean charges of an element differed by 0.01 e in the median, and by about 0.3 e at most, in perchlorates, where our DFT code's match a calculation with all the electrons."}, "notes": ["Sites are numbered by element in the order of the structure's list, and are given only where an element's atoms differ by 0.05 e or more.", "A Bader charge is not an oxidation state: in a salt it's usually smaller, and in an alloy it also counts how the atoms share the space.", "Our own script averages the atoms' charges, and gives any maximum of the density on a bond between two like atoms of a non-metal or metalloid to those atoms.", "Electrons between the atoms, as in an electride, count as an atom's unless the density has a maximum there."], "values": {"mean_charges_e": {"Sc": 1.63, "Ni": -0.28, "B": -0.47}, "charges_of_unlike_sites_e": {"Ni1": -0.32, "Ni2": -0.18, "Ni3": -0.27, "Ni4": -0.21, "Ni5": -0.41, "B1": -0.55, "B2": -0.39}, "mean_basin_volumes_Å3": {"Sc": 10.1, "Ni": 11.8, "B": 8.8}}, "structure": {"cell": {"a": 4.803, "b": 10.965, "c": 4.949, "beta": 118.46}, "sites": [["Sc", "2a", 0, 0, 0], ["Sc", "2a", 0, 0.298, 0], ["Ni", "2a", 0, 0.6849, 0], ["Ni", "2b", 0, 0.1619, 0.5], ["Ni", "2b", 0, 0.3967, 0.5], ["Ni", "2b", 0, 0.6179, 0.5], ["Ni", "2b", 0, 0.9376, 0.5], ["B", "4c", 0.0949, 0.515, 0.2017], ["B", "4c", 0.1229, 0.78, 0.3889]], "relaxed_in": "r²SCAN", "starting_structure": "a calculated one from the Alexandria database"}, "ground_state": {"method": "r²SCAN", "program": "our DFT code", "energy_above_hull_meV_per_atom": 58, "magnetic_order": "none"}, "run_times": {"this_property": ["Our DFT code, r²SCAN single point with Bader charges (11 atoms, 800 k-points): 45 s on 16 vCPUs (AMD EPYC)."]}}